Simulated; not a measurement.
{"formula": "MgPo", "space_group": "F-43m", "property": "relaxed structure and formation energy", "method": {"name": "r²SCAN+rVV10", "program": "our DFT code", "known_error": "On compounds with a large volume per atom in our tests, it missed measured formation enthalpies by 0.06 eV per atom and volumes by 1.7% on average."}, "notes": ["A learned potential took the relaxation's first steps, and DFT finished it. No distortion of lower symmetry was looked for, except any that an order of spins or orbitals brings, so the crystal may be unstable against one.", "The values with spin–orbit coupling rest on a further run, with no atom moved. All the others leave it out. In our tests on six compounds, our DFT code and VASP differed by 0.01 eV per atom on average in the coupling's effect on the formation energy.", "The hull is built from a list of measured and predicted phases of these elements, in the same method. Most of those were relaxed by a learned potential and then loosely by DFT, which in a few left the potential's cell as it was.", "Without spin–orbit coupling, which lowers free atoms of Tl, Pb, Bi and Po, the cohesive energy is too high.", "The density takes Po's mass number as 209.", "Nearly all the compounds of Po from which the hull is built are copies of like elements' compounds, so a missing competing phase is likelier than usual.", "Polonium has no stable isotope, so this crystal is radioactive.", "Without spin–orbit coupling, the gap in r²SCAN+rVV10 of a compound of Pb, Bi or Po can be far wider than the real one, as it is in PbTe and Bi₂Te₃.", "With spin–orbit coupling a gap in r²SCAN+rVV10 is usually too narrow, so it needn't be nearer the real one than the gap without."], "values": {"formation_energy_eV_per_atom": -0.734, "energy_above_hull_meV_per_atom": 0, "cohesive_energy_eV_per_atom": 2.86, "band_gap_eV": 1.74, "gap_is_direct": true, "least_direct_gap_eV": 1.74, "density_g_per_cm3": 5.33, "volume_Å3_per_atom": 36.36, "magnetic_order": "none", "formation_energy_with_spin_orbit_eV_per_atom": -0.624, "band_gap_with_spin_orbit_eV": 1.02, "least_direct_gap_with_spin_orbit_eV": 1.02, "dimensions_of_bonding": 3, "is_polar": false, "nearest_neighbours_Å": {"Mg–Po": 2.87}, "neighbours": {"Mg": "4 Po at 2.87 Å [tetrahedron]", "Po": "4 Mg at 2.87 Å [tetrahedron]"}, "lowest_mixture_of_other_formulas": [{"formula": "MgPo2", "space_group": "Pa-3", "share_of_atoms": 0.75, "formation_energy_eV_per_atom": -0.489, "structure_is_by_analogy": true}, {"formula": "Mg", "share_of_atoms": 0.25}], "energy_above_that_mixture_meV_per_atom": -367}, "measured": ["Measured on MgPo (NiAs type, P63/mmc): density 6.7 g/cm³ (calculated from lattice parameters)."], "structure": {"cell": {"a": 6.626}, "sites": [["Mg", "4a", 0, 0, 0], ["Po", "4c", 0.25, 0.25, 0.25]], "relaxed_in": "r²SCAN+rVV10", "before_relaxation": {"source": "a guess, made by putting other elements into another crystal's structure, with its cell estimated from like compounds, by learned potentials and a fit to DFT's volumes", "space_group": "F-43m", "cell": {"a": 6.639}, "sites": [["Mg", "4a", 0, 0, 0], ["Po", "4c", 0.25, 0.25, 0.25]]}}, "notes_on_the_results": {"notes": ["The formation energy is relative to hcp Mg and simple cubic Po.", "Another structure of this formula, one built by analogy with a form of MgTe, in space group P6_3mc, is level with the crystal, and has nearly the same volume.", "The relaxed crystal is itself among the listed phases, one built by analogy with a form of MgTe.", "No moments survive from a start with parallel spins.", "The band gap is direct, at Γ."]}, "run_times": {"relaxation_and_ground_state": ["The learned potential PET-MAD, first guess at the structure, which DFT may not use (2 atoms): 8 s on 4 vCPUs (AMD EPYC).", "Our DFT code, r²SCAN+rVV10 single point, 2 runs (2 atoms, 5×5×5 k-mesh): 3 s and 9 s (spin-polarised) on 4 vCPUs (Intel Xeon).", "Our DFT code, r²SCAN+rVV10 relaxation, 2 runs (2 atoms): 21 s (5×5×5 k-mesh, 8 steps) and 28 s (8×8×8 k-mesh, 6 steps) on 4 vCPUs (Intel Xeon 6975P-C).", "Our DFT code, r²SCAN+rVV10 single point with band energies, 2 runs (2 atoms, 5×5×5 k-mesh): 3 s (bands at 2 k-points) and 5 s (bands at 47 k-points) on 4 vCPUs (Intel Xeon 6975P-C).", "Our DFT code, r²SCAN+rVV10+SOC single point with band energies, 2 runs (2 atoms, 5×5×5 k-mesh): 10 s (with a search for the band edges over many further k-points) and 19 s (bands at 6 k-points) on 4 vCPUs.", "Together these used 7.1 vCPU-minutes."]}}